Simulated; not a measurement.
{"material": "amorphous Y₈₃Si₁₇ oxynitride with 43% N", "nominal_atomic_percent": {"N": 24.34, "O": 32.27, "Si": 7.38, "Y": 36.02}, "how_its_cells_were_made": "The learned potential PET-MAD-S 1.6 cooled 6 melts of about 100 atoms (starting temperature 3500 to 4300 K) at 76 to 95 K/ps, with its pressure corrected to DFT's, to 45% of their starting temperature, and then to 300 K in a few ps. VASP, in r²SCAN+rVV10 without spin, then relaxed each glass's atoms and volume at 0 K. Springs kept the hot anions from pairing. So fast a quench leaves more disorder than a real glass has, and the composition may really crystallise or unmix.", "cell": "Number 2 of 6. One cell's values scatter about the glass's.", "atoms_in_the_cell": {"N": 24, "O": 32, "Si": 7, "Y": 36}, "structure": {"method": "A learned potential's quench, last relaxed in r²SCAN+rVV10 by our DFT code.", "cubic_cell_side_angstrom": 11.321, "positions_angstrom": {"N": [[0.67, 7.45, 4.69], [8.42, 3.41, 0.29], [4.62, 0.24, 0.34], [3.45, 3.2, 7.89], [5.29, 8.8, 11.17], [4.52, 10.43, 8.91], [2.85, 11.16, 3.3], [3.3, 8.28, 1.98], [5.99, 10.14, 5.87], [9.98, 5.4, 5.64], [7.9, 7.69, 4.93], [10.98, 2.5, 10.91], [0.1, 0.8, 8.71], [1.87, 2.4, 4.52], [5.31, 6.4, 1.71], [3.88, 8.24, 5.19], [2.68, 4.61, 11.28], [10.51, 3.07, 2.25], [6.87, 10.93, 10.23], [0.89, 0.13, 5.38], [9.18, 0.78, 0.97], [8.74, 9.55, 2.4], [3.49, 0.7, 6.03], [0.07, 6.33, 1.8]], "O": [[5.86, 0.47, 3.46], [5.99, 2.8, 1.69], [2.77, 7.16, 9.89], [1.68, 9.05, 7.27], [2.52, 5.07, 4.49], [10.65, 2.58, 6.26], [8.71, 11.28, 6.77], [9.25, 0.6, 3.65], [6.01, 8.84, 2.35], [8.53, 7.27, 0.59], [4.49, 3.21, 4.8], [6.9, 8.18, 8.29], [9.42, 2.91, 8.71], [9.16, 5.64, 9.34], [9.56, 9.54, 10.72], [7.57, 2.79, 4.94], [0.95, 6.16, 7.88], [3.26, 3.45, 2.48], [1.71, 0.96, 0.65], [6.36, 1.44, 7.54], [5.84, 5.61, 10.1], [1.07, 9.43, 11.12], [5.64, 5.86, 5.04], [8.12, 5.1, 3.03], [11.05, 7.02, 10.57], [10.23, 9.64, 5.11], [11.16, 10.51, 2.13], [0.67, 3.47, 8.62], [7.16, 4.31, 7.27], [5.82, 2.86, 10.15], [4.11, 6.27, 7.55], [10.24, 8.55, 7.93]], "Si": [[5.22, 10.43, 10.49], [9.56, 11.04, 2.29], [2.37, 0.7, 4.72], [4.89, 8.03, 1.34], [10.91, 2.35, 9.24], [3.04, 3.53, 4.11], [9.77, 2.46, 0.78]], "Y": [[1.39, 3.03, 1.03], [4.03, 6.54, 3.66], [4.38, 1.44, 2.2], [8.12, 10.08, 4.66], [7.46, 4.25, 9.49], [1.98, 6.67, 0.59], [9.83, 5.4, 0.41], [4.97, 7.4, 9.38], [4.6, 1.6, 8.91], [6.95, 1.52, 0.07], [10.57, 8.42, 1.06], [1.59, 2.08, 7.01], [5.61, 1.28, 5.45], [10.86, 10.61, 7.04], [6.92, 10.54, 7.97], [0.85, 9.59, 4.05], [7.85, 5.15, 5.22], [3.64, 10.03, 6.92], [2.19, 7.12, 6.26], [2.49, 4.92, 9.04], [10.03, 7.63, 5.86], [10.96, 1.87, 4.27], [0.16, 5.5, 3.86], [8.91, 7.78, 9.46], [4.94, 4.5, 0.5], [0.95, 8.16, 9.17], [10.5, 4.83, 7.69], [2.66, 10.37, 0.99], [7.51, 7.15, 2.66], [4.96, 4.44, 6.72], [4.68, 9.86, 3.81], [7.57, 9.54, 0.52], [7.89, 3.0, 2.78], [11.17, 0.04, 10.94], [6.02, 7.81, 6.16], [8.49, 2.15, 6.84]]}}, "density": {"method": "The volume that VASP's r²SCAN+rVV10 gave after the learned potential's quench.", "known_error": "It was 4% from the measured density (root mean square) in 45 oxide glasses and dense films.", "g_per_cm3": 4.86}, "thermal_conductivity": {"method": "Calculated by the harmonic theory of Allen and Feldman, in r²SCAN+rVV10 without spin, by our plane-wave PAW DFT code. That relaxed the cell's atoms again at its volume, to 0.003 eV/Å, and found its force constants by perturbation theory, at 500 eV and Γ. They were interpolated to 4×4×4 wavevectors, with the long-ranged forces of the Born charges. A mode's diffusivity sums its couplings to the others by the heat flux, and we gave that sum's delta function a Gaussian's standard deviation of 1.1 meV, which is four spacings of the lower half of the modes. The modes have Bose–Einstein statistics, and the structure is frozen at every temperature. Anharmonicity, the long free paths of sound waves, any electrons' heat and a film's interfaces are left out.", "known_error": "It usually reads low, and it failed its check on films. For about 55 bulk oxide glasses at room temperature, it gave a median 0.8 of the measured value, and 0.65 to 1.1 for eight in ten. About a quarter of those were measured as diffusivities, which we multiplied by our own heat capacities. For 19 oxide and nitride films the median was 0.8 too, but that range was 0.5 to 1.6, and it predicted the changes between one laboratory's films no better than assuming none. In–Zn and In–Ga–Zn oxides read 0.45 to 0.75, and no oxide of Hf or Zr could be checked. Other temperatures are nearly unchecked, and the cold values can be much lower still, as Si₃N₄'s was at 100 K.", "at_300_k_w_per_m_k": 0.85, "along_x_y_and_z_at_300_k_w_per_m_k": [0.779, 0.891, 0.879], "by_temperature_w_per_m_k": {"100 K": 0.458, "150 K": 0.619, "200 K": 0.727, "250 K": 0.8, "300 K": 0.85, "400 K": 0.91, "500 K": 0.943, "600 K": 0.962}}, "dielectric_response": {"method": "Perturbation theory in r²SCAN+rVV10 by our DFT code, on a shifted 2×2×2 mesh, with the ions' part from the harmonic modes at Γ. One soft mode can dominate that part in a cell.", "known_error": "These weren't themselves checked against measurements. In 356 oxide cells both constants were a median 2% above those of a method in VASP, whose static constant erred by about 25% against measured oxides. That one was 1.6 to 1.8 times too high for five of nine films with much La or Zr, and only 0.4 to 0.6 of the four highest measured constants, those of Nb₂O₅, SrTa₂O₆, LaLuO₃ and a bismuth borate.", "electronic_dielectric_constant": 4.75, "static_dielectric_constant": 18.1, "mean_born_charges_e": {"N": -2.94, "O": -2.5, "Si": 2.96, "Y": 3.61}}, "run_times": ["r²SCAN+rVV10 relaxation, perturbation theory with a field and Allen–Feldman sums in our DFT code (99 atoms): 452 s on 16 vCPUs (AMD EPYC)."]}